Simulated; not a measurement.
{"series": "Core levels after adsorption of the fluoromethanes on bare α-Al₂O₃(0001)", "what_changes": "the number of F", "about": "These values are gathered from the members' own records, and the series may have further members that aren't given here. A pair of members is compared in the methods that have both. The methods disagree on it if two put it in opposite orders, each by more than any stated margin, and it's otherwise too close to tell if one is within that margin. Signs are counted likewise. A percentage is null where the mean size is within the margin. Agreement between methods doesn't show that they're right.", "quantities": [{"quantity": "F 1s binding energy from the clean face's vacuum level, in eV", "methods_and_checks": ["Plane-wave PAW DFT in VASP 6.6.1, as the difference of total energies with and without a core hole, corrected on a surface for the hole's periodic images. Each functional takes the same structure, which r²SCAN+rVV10 in our DFT code relaxed, mostly from a learned potential's proposal. Each element's binding energies are tied to one measured line, so the functionals' agreement on their size shows little, and it's their changes between members that test them. The runs have a frozen core, and on our test molecules r²SCAN's 2p shifts of Al, Si, P and S were on average 6 to 7% larger than all-electron PySCF's, by up to 0.6 eV, and some metals' were off by as large a share or more. A small shift whose initial- and final-state parts nearly cancel can be off by a larger one. A member with unlike atoms of an element gives the sort that its note names. Unless the quantity names an element, that atom can be of another element from one member to the next, as the one that binds comes first. Outside metals each face has its own zero, its vacuum level, so a change of binding energy between faces includes that of their potentials, and spectra wouldn't show it as it stands. Members can differ in their site and coverage, and their own records have the known errors."], "members": [{"member": "CH3F", "note": "1s of F in CH3F, bonded to C, and to Al of the surface; its own record has a doubt; its sort is unchecked against measurements. Its energy was slow to settle, probably as electrons drifted into a level that the hole pulls down, so every functional's value may include some or all of that transfer.", "HSE06": 693.96, "PBEsol": 694.0}, {"member": "CH2F2", "note": "1s of F in CH2F2, bonded to C, and to Al of the surface; its sort is unchecked against measurements", "r²SCAN": 693.91, "HSE06": 693.88, "PBEsol": 693.86}, {"member": "CHF3", "note": "1s of F in CHF3, bonded to C, and to Al of the surface; its sort is unchecked against measurements", "r²SCAN": 694.14, "HSE06": 694.11, "PBEsol": 694.05}, {"member": "CF4", "note": "1s of F in CF4, bonded to C, and to Al of the surface; its sort is unchecked against measurements", "r²SCAN": 695.23, "HSE06": 695.23, "PBEsol": 695.08}]}, {"quantity": "shift of the named atom's line from the free molecule's, in eV", "methods_and_checks": ["Plane-wave PAW DFT in VASP 6.6.1, as the difference of total energies with and without a core hole, corrected on a surface for the hole's periodic images. Each functional takes the same structure, which r²SCAN+rVV10 in our DFT code relaxed, mostly from a learned potential's proposal. Each element's binding energies are tied to one measured line, so the functionals' agreement on their size shows little, and it's their changes between members that test them. The runs have a frozen core, and on our test molecules r²SCAN's 2p shifts of Al, Si, P and S were on average 6 to 7% larger than all-electron PySCF's, by up to 0.6 eV, and some metals' were off by as large a share or more. A small shift whose initial- and final-state parts nearly cancel can be off by a larger one. A member with unlike atoms of an element gives the sort that its note names. Unless the quantity names an element, that atom can be of another element from one member to the next, as the one that binds comes first. Outside metals each face has its own zero, its vacuum level, so a change of binding energy between faces includes that of their potentials, and spectra wouldn't show it as it stands. Members can differ in their site and coverage, and their own records have the known errors."], "members": [{"member": "CH3F", "note": "1s of F in CH3F, bonded to C, and to Al of the surface; counted from free CH3F's F bonded to C; its own record has a doubt; its sort is unchecked against measurements. Its energy was slow to settle, probably as electrons drifted into a level that the hole pulls down, so every functional's value may include some or all of that transfer.", "HSE06": 1.14, "PBEsol": 1.04}, {"member": "CH2F2", "note": "1s of F in CH2F2, bonded to C, and to Al of the surface; counted from free CH2F2's F bonded to C; its sort is unchecked against measurements", "r²SCAN": 0.2, "HSE06": 0.17, "PBEsol": 0.09}, {"member": "CHF3", "note": "1s of F in CHF3, bonded to C, and to Al of the surface; counted from free CHF3's F bonded to C; its sort is unchecked against measurements", "r²SCAN": -0.42, "HSE06": -0.45, "PBEsol": -0.5}, {"member": "CF4", "note": "1s of F in CF4, bonded to C, and to Al of the surface; counted from free CF4's F bonded to C; its sort is unchecked against measurements", "r²SCAN": -0.16, "HSE06": -0.19, "PBEsol": -0.25}]}, {"quantity": "C 1s binding energy from the clean face's vacuum level, in eV", "methods_and_checks": ["Plane-wave PAW DFT in VASP 6.6.1, as the difference of total energies with and without a core hole, corrected on a surface for the hole's periodic images. Each functional takes the same structure, which r²SCAN+rVV10 in our DFT code relaxed, mostly from a learned potential's proposal. Each element's binding energies are tied to one measured line, so the functionals' agreement on their size shows little, and it's their changes between members that test them. The runs have a frozen core, and on our test molecules r²SCAN's 2p shifts of Al, Si, P and S were on average 6 to 7% larger than all-electron PySCF's, by up to 0.6 eV, and some metals' were off by as large a share or more. A small shift whose initial- and final-state parts nearly cancel can be off by a larger one. A member with unlike atoms of an element gives the sort that its note names. Unless the quantity names an element, that atom can be of another element from one member to the next, as the one that binds comes first. Outside metals each face has its own zero, its vacuum level, so a change of binding energy between faces includes that of their potentials, and spectra wouldn't show it as it stands. Members can differ in their site and coverage, and their own records have the known errors."], "members": [{"member": "CH3F", "note": "1s of C in CH3F, bonded to 3 H and F; its own record has a doubt; its sort is unchecked against measurements. Its energy was slow to settle, probably as electrons drifted into a level that the hole pulls down, so every functional's value may include some or all of that transfer.", "PBEsol": 293.21}, {"member": "CH2F2", "note": "1s of C in CH2F2, bonded to 2 H and 2 F; its own record has a doubt; its sort is unchecked against measurements. Its energy was slow to settle, probably as electrons drifted into a level that the hole pulls down, so every functional's value may include some or all of that transfer.", "HSE06": 295.91, "PBEsol": 295.39}, {"member": "CHF3", "note": "1s of C in CHF3, bonded to H and 3 F; its own record has a doubt; its sort is unchecked against measurements. Its energy was slow to settle, probably as electrons drifted into a level that the hole pulls down, so every functional's value may include some or all of that transfer. Its values, but for PBEsol's, are from a second start, which stops sooner, with less transfer of electrons, and where a transfer is real the first may be the better.", "HSE06": 298.49, "PBEsol": 297.87}, {"member": "CF4", "note": "1s of C in CF4, bonded to 4 F; its own record has a doubt; its sort is unchecked against measurements. Its energy was slow to settle, probably as electrons drifted into a level that the hole pulls down, so every functional's value may include some or all of that transfer. Its values, but for PBEsol's, are from a second start, which stops sooner, with less transfer of electrons, and where a transfer is real the first may be the better.", "HSE06": 301.85, "PBEsol": 301.07}]}, {"quantity": "shift from the substrate's own line, of a surface atom that the species has changed, in eV", "methods_and_checks": ["Plane-wave PAW DFT in VASP 6.6.1, as the difference of total energies with and without a core hole, corrected on a surface for the hole's periodic images. Each functional takes the same structure, which r²SCAN+rVV10 in our DFT code relaxed, mostly from a learned potential's proposal. Each element's binding energies are tied to one measured line, so the functionals' agreement on their size shows little, and it's their changes between members that test them. The runs have a frozen core, and on our test molecules r²SCAN's 2p shifts of Al, Si, P and S were on average 6 to 7% larger than all-electron PySCF's, by up to 0.6 eV, and some metals' were off by as large a share or more. A small shift whose initial- and final-state parts nearly cancel can be off by a larger one. A member with unlike atoms of an element gives the sort that its note names. Unless the quantity names an element, that atom can be of another element from one member to the next, as the one that binds comes first. Outside metals each face has its own zero, its vacuum level, so a change of binding energy between faces includes that of their potentials, and spectra wouldn't show it as it stands. Members can differ in their site and coverage, and their own records have the known errors."], "members": [{"member": "CH3F", "note": "2p3/2 of surface Al bonded to 3 O, and to F of the species; its sort is unchecked against measurements", "r²SCAN": 0.22, "HSE06": 0.28, "PBEsol": 0.33}, {"member": "CH2F2", "note": "2p3/2 of surface Al bonded to 3 O, and to F of the species; its sort is unchecked against measurements", "r²SCAN": 0.27, "HSE06": 0.34, "PBEsol": 0.37}, {"member": "CHF3", "note": "2p3/2 of surface Al bonded to 3 O, and to F of the species; its sort is unchecked against measurements", "r²SCAN": 0.35, "HSE06": 0.43, "PBEsol": 0.44}, {"member": "CF4", "note": "2p3/2 of surface Al bonded to 3 O, and to F of the species; its sort is unchecked against measurements", "r²SCAN": 0.4, "HSE06": 0.48, "PBEsol": 0.48}], "agreement": {"margin": 0.1, "all methods": {"on_each_member's_sign": {"agree": 4, "disagree": 0}, "on_each_pair's_order": {"agree": 3, "disagree": 0, "too_close_to_tell": 3}}, "HSE06 against r²SCAN": {"on_each_member's_sign": {"agree": 4, "disagree": 0}, "on_each_pair's_order": {"agree": 3, "disagree": 0, "too_close_to_tell": 3}, "mean_difference": 0.0725, "mean_absolute_difference_as_percent_of_the_mean_size": 23.4, "mean_absolute_difference_in_changes_between_members_as_percent_of_their_mean_size": 11.3}, "PBEsol against r²SCAN": {"on_each_member's_sign": {"agree": 4, "disagree": 0}, "on_each_pair's_order": {"agree": 3, "disagree": 0, "too_close_to_tell": 3}, "mean_difference": 0.095, "mean_absolute_difference_as_percent_of_the_mean_size": 30.6, "mean_absolute_difference_in_changes_between_members_as_percent_of_their_mean_size": 16.1}}}]}